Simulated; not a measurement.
{"formula": "Tl3NpI2Br6", "space_group": "C2/m", "property": "Mössbauer parameters", "of": {"nucleus": "237Np"}, "method": {"name": "r²SCAN", "program": "dft", "known_error": "In our tests its isomer shifts missed 6 measured ones by 6 mm/s on average, of a range of 92."}, "notes": ["The parameters are for atoms at rest. They are calculated with harder PAW data than usual. Velocities are for the γ ray of 59.54 keV. They are calculated without the U, on the structure and in the magnetic order that r²SCAN+U gave. The coupling is eQVzz, for the ground level's tabulated quadrupole moment Q of +3886 mb (Stone, IAEA, INDC(NDS)-0833, 2021).", "The isomer shift is against NpAl₂, from the density at the nucleus by a straight line that is fitted to the measured shifts of 6 sites. So few sites, of which only one is in a metal, make the known error itself unsure. The one of Np(VI) was missed by 16 mm/s when it was left out of the fit. We haven't compared this nucleus's calculated couplings with measured ones.", "Spin–orbit coupling is left out, which can move the gradients at and beside Tl, Np and I. In our tests it moved some heavy elements' by next to nothing, and Bi's in Bi₂Se₃ by over half.", "The gradients are those of the magnetic state, whose order, uneven filling of the orbitals or slight distortion can give a site a gradient or an asymmetry that the structure's symmetry forbids.", "The remaining notes are on the crystal's structure and ground state.", "The ground state's moments on neptunium are the spins alone, without the orbital moments that spin–orbit coupling brings. The real moments on neptunium, and their order, may be quite different, or they may vanish.", "With spin–orbit coupling a gap in r²SCAN+U is usually too narrow, so it needn't be nearer the real one than the gap without.", "r²SCAN+U can choose the wrong magnetic order, or give one to a crystal that really has none."], "caution": "The crystal's structure or ground state is in some doubt; see the notes after the results.", "values": {"sites": {"Np": {"isomer_shift_mm_per_s": -1, "quadrupole_coupling_mm_per_s": null}}}, "structure": {"cell": {"a": 16.47, "b": 8.895, "c": 6.674, "beta": 91.59}, "sites": [["Tl", "2a", 0, 0, 0], ["Tl", "4f", 0.25, 0.25, 0.5], ["Np", "2d", 0, 0.5, 0.5], ["I", "4i", 0.1659, 0, 0.816], ["Br", "4i", 0.3607, 0, 0.2581], ["Br", "8j", 0.071, 0.2794, 0.2663]], "relaxed_in": "r²SCAN+U (U = 1 eV on Np)", "starting_structure": "a calculated one from the Alexandria database"}, "ground_state": {"method": "r²SCAN+U", "program": "dft", "energy_above_hull_meV_per_atom": 80, "magnetic_order": "antiferromagnetic", "kind_of_order_is_decided_in_this_method": false}, "notes_on_the_results": {"notes": ["At Np the calculation gives a quadrupole coupling eQVzz of −10.32 mm/s, from Vzz = −5.28 at 31° to its shortest bond (to Br) and η = 0.89, with Vzz in 10²¹ V/m².", "No quadrupole coupling is given as a value, since the f shell may be partly filled, and this calculation can't be relied on for which of its orbitals are filled.", "No hyperfine field is given, since at Np it usually comes mostly from the 5f electrons' orbital moment, which needs spin–orbit coupling.", "The remaining notes are on the crystal's structure and ground state.", "The electrons with a U may settle in several states, and this is the lowest that a search found in this cell."]}, "run_times": {"this_property": ["r²SCAN single point, 2 runs (24 atoms, spin-polarised): 26 s (12 k-points) and 4.9 min (48 k-points) on 16 vCPUs.", "r²SCAN single point with electric field gradients (24 atoms, 48 k-points, spin-polarised, 800 eV cutoff): 6.7 min on 16 vCPUs (AMD EPYC).", "Together these used 3.2 vCPU-hours."]}}